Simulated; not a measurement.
{"formula": "C4H10N12O2", "space_group": "Cc", "property": "refractive index and optical absorption", "method": {"name": "r²SCAN+rVV10 by independent particles, moved to HSE06's gap, without excitons, local fields, phonons or spin–orbit coupling", "program": "dft", "known_error": "In our tests on three crystals of molecules or rare-gas atoms the refractive index was 6 to 9% too high, partly because their relaxed cells are denser than the measured ones."}, "notes": ["Local fields, which are strong in a molecule or a molecular ion, would lower the index most along its bonds, and can halve the birefringence, though they hardly changed a carbonate's.", "The onsets rest on HSE06's gap, which is too narrow in such crystals, and leave out excitons, which lower a real edge and so take back much of that error, or reverse it. In our two tests, that gap lay 0.3 and 0.4 eV above the measured edge of absorption.", "Coordinates of k are in the reciprocal axes of the conventional cell.", "The remaining notes are on the crystal's structure and ground state.", "In a crystal of molecules, the gap in r²SCAN+rVV10 was typically 35 to 45% narrower than by G₀W₀ in our tests."], "values": {"refractive_index_at_long_wavelengths": 1.74, "electronic_permittivity": 3.04, "refractive_index_at_589_nm": 1.79, "refractive_index_at_589_nm_by_polarisation": {"at 36° from a": 1.64, "along b": 1.84, "at 33° from c": 1.88}, "birefringence_at_long_wavelengths": 0.22, "birefringence_at_589_nm": 0.241, "abbe_number": 22, "onset_of_direct_absorption_at_1_per_μm_eV": 4.09, "onset_above_band_gap_eV": 0.15, "onset_of_direct_absorption_at_10_per_μm_eV": 4.09, "direct_absorption_at_589_nm_per_μm": 0, "efficiency_of_an_ideal_solar_cell_0.5_μm_thick_by_direct_absorption_percent": 0.0}, "structure": {"cell": {"a": 4.586, "b": 17.277, "c": 12.688, "beta": 93}, "sites": [["C", "4a", 0, 0.0234, 0], ["C", "4a", 0.1039, 0.271, 0.7252], ["C", "4a", 0.2018, 0.0808, 0.9679], ["C", "4a", 0.3464, 0.084, 0.8696], ["H", "4a", 0.0361, 0.1589, 0.7006], ["H", "4a", 0.0797, 0.3057, 0.1007], ["H", "4a", 0.1276, 0.3863, 0.7534], ["H", "4a", 0.1417, 0.1385, 0.3189], ["H", "4a", 0.1516, -0.0036, 0.7816], ["H", "4a", 0.3031, 0.2994, 0.2909], ["H", "4a", 0.3093, 0.2238, 0.5195], ["H", "4a", 0.3994, 0.134, 0.4133], ["H", "4a", 0.4162, 0.3253, 0.6444], ["H", "4a", 0.436, 0.0447, 0.7233], ["O", "4a", 0.4209, 0.4346, 0.6757], ["O", "4a", 0.4843, 0.1789, 0.9709], ["N", "4a", 0.0216, 0.3556, 0.3737], ["N", "4a", 0.0413, 0.3352, 0.7778], ["N", "4a", 0.2061, 0.4578, 0.0958], ["N", "4a", 0.2205, 0.425, 0.0028], ["N", "4a", 0.2885, 0.1395, 0.0269], ["N", "4a", 0.3145, 0.0362, 0.787], ["N", "4a", 0.3259, 0.2729, 0.6608], ["N", "4a", 0.3214, 0.1662, 0.3506], ["N", "4a", 0.365, 0.2089, 0.5955], ["N", "4a", 0.3812, 0.48, 0.5955], ["N", "4a", 0.3987, 0.4637, 0.9422], ["N", "4a", 0.4547, 0.2939, 0.2356]], "relaxed_in": "r²SCAN+rVV10", "starting_structure": "a measured one from the Crystallography Open Database"}, "ground_state": {"method": "r²SCAN+rVV10", "program": "dft", "energy_above_hull_meV_per_atom": 366, "magnetic_order": "none"}, "notes_on_the_results": {"notes": ["Every transition is moved up by 0.97 eV, which makes the least direct gap 4.09 eV, as in HSE06. The band gap in HSE06 is 3.95 eV, and without phonons nothing is absorbed between the two.", "The transition across r²SCAN+rVV10's least direct gap, at the zone-boundary point k = (0, 1, 0), is weak: its Kane energy 2|p|²/m is 0.45 eV, as a mean over polarisations. That is summed over the 2 transitions within about 0.03 eV of the lowest. The first transition at that point whose mean Kane energy is 1 eV or more lies 1.64 eV higher. But absorption is strong just above that gap, so the transition across the least direct gap doesn't describe the edge.", "The polarisations' onsets lie close together: their spread, from where one reaches 1 per μm to where all do, is 0.01 eV.", "Up to 11 eV, the mean ε₂, smoothed by 0.1 eV, has 6 peaks, of which the lowest in energy and the most prominent are 3.2 at 4.2 eV, 3.0 at 5.8 eV, 3.2 at 7.6 eV and 1.8 at 9.1 eV.", "The remaining notes are on the crystal's structure and ground state.", "Its volume ends 6% smaller than in the measured structure from which it began. The calculation leaves out thermal and zero-point expansion."]}, "run_times": {"this_property": ["HSE06 single point with band energies (56 atoms, 20 k-points, bands at 4 k-points): 76 s on 16 vCPUs (Intel Xeon).", "r²SCAN+rVV10 single point with independent-particle optics (56 atoms, 45 k-points, 226 bands, k·p interpolation between the k-points): 36 s on 16 vCPUs (AMD EPYC).", "r²SCAN+rVV10 single point with independent-particle optics (56 atoms, 45 k-points, 1 k-point for the optics, 77 empty bands): 61 s on 16 vCPUs (Intel Xeon).", "Together these used 46 vCPU-minutes."]}}